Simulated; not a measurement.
{"formula": "MoMnB3", "space_group": "Cmcm", "property": "Bader charges", "method": {"name": "r²SCAN, with Bader's analysis of the density", "program": "our DFT code", "known_error": "In our tests on over 100 crystals, our DFT code's and VASP's mean charges of an element differed by 0.01 e in the median, and by about 0.3 e at most, in perchlorates, where our DFT code's match a calculation with all the electrons."}, "notes": ["Sites are numbered by element in the order of the structure's list, and are given only where an element's atoms differ by 0.05 e or more.", "A Bader charge is not an oxidation state: in a salt it's usually smaller, and in an alloy it also counts how the atoms share the space.", "Our own script averages the atoms' charges, and gives any maximum of the density on a bond between two like atoms of a non-metal or metalloid to those atoms.", "Electrons between the atoms, as in an electride, count as an atom's unless the density has a maximum there.", "The remaining notes are on the crystal's structure and ground state.", "r²SCAN can give a metal moments that are too large, or that the real one lacks, and can choose the wrong order."], "structure": {"cell": {"a": 3.117, "b": 18.247, "c": 3.021}, "sites": [["Mo", "4c", 0, 0.0733, 0.25], ["Mn", "4c", 0, 0.7953, 0.25], ["B", "4c", 0, 0.3753, 0.25], ["B", "4c", 0, 0.4752, 0.25], ["B", "4c", 0, 0.6775, 0.25]], "relaxed_in": "r²SCAN", "starting_structure": "a calculated one from the Alexandria database"}, "values": {"mean_charges_e": {"Mo": 1.05, "Mn": 0.72, "B": -0.59}, "charges_of_unlike_sites_e": {"B1": -0.64, "B2": -0.57, "B3": -0.57}, "mean_basin_volumes_Å3": {"Mo": 11.2, "Mn": 9.1, "B": 7.5}}, "ground_state": {"method": "r²SCAN", "program": "our DFT code", "energy_above_hull_meV_per_atom": 63, "magnetic_order": "ferromagnetic"}, "run_times": {"this_property": ["Our DFT code, r²SCAN single point with Bader charges (10 atoms, 1,056 k-points, spin-polarised): 40 s on 16 vCPUs (AMD EPYC)."]}}